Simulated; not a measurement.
{"formula": "La3MgAl8", "space_group": "R3m", "property": "optical response and colour of a metal", "method": {"name": "r²SCAN", "program": "dft", "known_error": "In our tests on 21 metals, its reflectance near 633 nm missed the measured one by 4 percentage points in the median, but by 19 to 28 in copper, TiN and AuAl₂, and in an earlier test by 38 in VN."}, "notes": ["The spectrum is that of independent particles, without local fields or spin–orbit coupling. The free electrons' damping isn't calculated, but taken as 0.1 eV. The transitions between bands are smeared by 0.1 eV, and their lifetimes, which would smooth peaks and dips, are left out.", "A reflectance is a flat surface's at normal incidence, and the colour is that of its mirror reflection in daylight. They and ε are means over polarisations. The film is free-standing and has that mean ε, and the sunlight is AM1.5G. The sphere is far smaller than the wavelength, and a value for a range is a mean over photon energy.", "r²SCAN misplaces the f levels of La, so the transitions from or to them are unreliable.", "The lowest plasmon is taken as the first energy at which ε₁ rises through zero with an ε₂ under 2, or under 5 if that zero is sharp. The strongest peak of energy loss can lie far higher. Over 8 eV ε₁ often grazes zero, so the plasmon can be many eV wide, and another zero could have counted. Its energy hasn't been tested against measurement."], "values": {"unscreened_plasma_energy_of_free_electrons_eV": 2.65, "least_unscreened_plasma_energy_over_polarisations_eV": 2.54, "polarisation_of_plasmon_and_onset": "none, as they are those of the mean ε", "lowest_plasmon_eV": 13.27, "interband_onset_eV": null, "reflectance_percent": {"450 nm": 65, "550 nm": 67, "633 nm": 67, "650 nm": 67}, "permittivity_at_633_nm": {"ε1": -10, "ε2": 32}, "interband_ε2": {"0.5 eV": 127, "0.75 eV": 72, "1 eV": 55, "1.25 eV": 38, "1.5 eV": 38, "2 eV": 31, "3 eV": 15, "5 eV": 6.6}, "plasmonic_quality_−ε1/ε2_at_633_nm": 0.32, "colour_CIELAB": {"L*": 86, "a*": 0, "b*": 2, "C*": 2}, "sunlight_absorbed_by_an_opaque_piece_percent": 32, "daylight_through_a_10_nm_film_percent": 15, "width_of_hyperbolic_range_eV": 0.0, "absorption_of_a_small_sphere_in_water_um2_per_um3": {"400 to 700 nm": 11, "700 to 1350 nm": 3.5}, "mean_interband_ε2_from_800_to_2500_nm": 60}, "structure": {"cell": {"a": 5.668, "c": 27.922}, "sites": [["La", "3a", 0, 0, 0], ["La", "3a", 0, 0, 0.1279], ["La", "3a", 0, 0, 0.5037], ["Mg", "3a", 0, 0, 0.6259], ["Al", "3a", 0, 0, 0.3139], ["Al", "3a", 0, 0, 0.8144], ["Al", "9b", 0.1667, 0.8333, 0.3961], ["Al", "9b", 0.1672, 0.8328, 0.8984]], "relaxed_in": "r²SCAN", "starting_structure": "a calculated one from the Alexandria database"}, "ground_state": {"method": "r²SCAN", "program": "dft", "energy_above_hull_meV_per_atom": 62, "magnetic_order": "none"}, "notes_on_the_results": {"notes": ["The free electrons' plasma energy is 2.65 eV (2.7 across c and 2.5 along c). The mean ε₁ first rises through zero at 0.11 eV, but with an ε₂ of 491 that is too damped to count as a plasmon. The lowest zero that is sharp, or has little loss, is the plasmon at 13.27 eV.", "The mean ε₂ of the transitions between bands is already over 1 at 0.3 eV, the lowest energy that is looked at, so no onset is given. A clear window, in which it stays under 1 just above the plasmon, is looked for only where the plasmon lies under 5 eV.", "The absorption of a small sphere of it in water has no strong, clear peak between 0.5 and 5 eV, but rises to 72 μm² per μm³ by 5 eV. The sphere's plasmon needs ε₁ near −3.5 and a small ε₂."]}, "run_times": {"this_property": ["r²SCAN single point with independent-particle optics (12 atoms, 256 k-points, 146 bands, k·p interpolation between the k-points): 89 s on 4 vCPUs (AMD EPYC)."]}}